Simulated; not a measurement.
{"formula": "C5H8ClN5O6", "space_group": "P-1", "property": "spin–orbit splittings at the band edges", "method": {"name": "r²SCAN with spin–orbit coupling", "program": "dft", "known_error": "In our tests on 11 semiconductors with no atom heavier than tellurium, r²SCAN's split-off energies were typically 5% under the measured ones (in Carrier and Wei, arXiv:cond-mat/0403409), while its gaps are usually too narrow, and its spin splittings have had only one test against measurement (Sakano et al., arXiv:1205.3005)."}, "notes": ["The bands, and so the gap, were made self-consistent with spin–orbit coupling, with no atom moved.", "The crystal has an inversion, which with time reversal keeps every level twofold, so no band's spins are split.", "Coordinates of k are in the reciprocal axes of the conventional cell.", "The remaining notes are on the crystal's structure and ground state.", "In a crystal of molecules, the gap in r²SCAN+rVV10 was typically 35 to 45% narrower than by G₀W₀ in our tests."], "values": {"r²SCAN_gap_without_the_coupling_eV": 2.9, "r²SCAN_gap_with_the_coupling_eV": 2.9, "valence_top_at": "zone-boundary point k = (0.5, −0.5, 0)", "conduction_bottom_at": "near k = (0.38, −0.08, 0.08)", "valence_spin_splitting_meV": 0, "valence_spin_splitting_coefficient_α_eV_Å": 0, "conduction_spin_splitting_meV": 0, "conduction_spin_splitting_coefficient_α_eV_Å": 0}, "structure": {"cell": {"a": 4.772, "b": 9.715, "c": 9.907, "alpha": 99.76, "beta": 96.39, "gamma": 90.96}, "sites": [["C", "2i", 0.0029, 0.4315, 0.1968], ["C", "2i", 0.0728, 0.2698, 0.5345], ["C", "2i", 0.1012, 0.2557, 0.0386], ["C", "2i", 0.1218, 0.4966, 0.6895], ["C", "2i", 0.2205, 0.479, 0.1288], ["H", "2i", 0.0517, 0.9126, 0.5924], ["H", "2i", 0.0961, 0.1549, 0.9735], ["H", "2i", 0.1486, 0.6675, 0.2998], ["H", "2i", 0.21, 0.7709, 0.837], ["H", "2i", 0.2461, 0.8686, 0.4538], ["H", "2i", 0.3335, 0.2367, 0.3821], ["H", "2i", 0.3851, 0.394, 0.498], ["H", "2i", 0.4194, 0.3655, 0.9604], ["O", "2i", 0.0842, 0.99, 0.2257], ["O", "2i", 0.3036, 0.5486, 0.6317], ["O", "2i", 0.3447, 0.5967, 0.1462], ["O", "2i", 0.4444, 0.8998, 0.0932], ["O", "2i", 0.4867, 0.0765, 0.663], ["O", "2i", 0.4975, 0.875, 0.7682], ["N", "2i", 0.0104, 0.3598, 0.6469], ["N", "2i", 0.0611, 0.7071, 0.8632], ["N", "2i", 0.0821, 0.8471, 0.5047], ["N", "2i", 0.274, 0.3633, 0.0311], ["N", "2i", 0.2856, 0.2991, 0.4687], ["Cl", "2i", 0.3874, 0.9827, 0.2203]], "relaxed_in": "r²SCAN+rVV10", "starting_structure": "a measured one from the Crystallography Open Database"}, "ground_state": {"method": "r²SCAN+rVV10", "program": "dft", "energy_above_hull_meV_per_atom": 415, "magnetic_order": "none"}, "notes_on_the_results": {"notes": ["Without the coupling, neither edge is a threefold level that lies clear of the other bands, so no split-off energy is given."]}, "run_times": {"this_property": ["r²SCAN single point, 2 runs (50 atoms): 9 s (24 k-points) and 23 s (96 k-points) on 16 vCPUs (AMD EPYC).", "r²SCAN single point with band energies, 3 runs (50 atoms, 24 k-points): from 14 s (bands at 30 k-points) to 21 s (bands at 101 k-points) on 16 vCPUs, summing to 52 s.", "r²SCAN+SOC single point with band energies (50 atoms, 24 k-points, with a search for the band edges over many further k-points): 33 s on 16 vCPUs (AMD EPYC).", "Together these used 31 vCPU-minutes."]}}